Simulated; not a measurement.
{"formula": "Rb3CuMn2Cl9", "space_group": "C2/m", "property": "altermagnetism and spin splitting", "method": {"name": "r²SCAN+U (U = 1.7 eV on Mn)", "program": "dft", "known_error": "Its classing of a given order agreed with a second analysis for all 137 antiferromagnets in our tests, so it is as sure as the calculated order and structure."}, "notes": ["These values belong to the calculated collinear order, which may well not be the real one, and another order would have others.", "In the calculated order, spins are opposed in all of the Mn–Mn pairs at 5.03 Å and in none at 5.12 Å. The real crystal's pattern can be another.", "The remaining notes are on the crystal's structure and ground state.", "r²SCAN binds monovalent Cu in halides too weakly against divalent Cu and the metal, by 0.3 to 0.5 eV for each Cu atom in our tests against measurement. So it makes the real CuCl, CuBr and CuI unstable, and halides with less Cu too stable.", "r²SCAN+U can choose the wrong magnetic order, or give one to a crystal that really has none."], "caution": "The crystal's structure or ground state is in some doubt; see the notes after the results.", "structure": {"cell": {"a": 12.456, "b": 6.971, "c": 8.669, "beta": 92.15}, "sites": [["Rb", "2a", 0, 0, 0], ["Rb", "4i", 0.3298, 0, 0.6681], ["Cu", "2c", 0, 0, 0.5], ["Mn", "4i", 0.3374, 0, 0.1721], ["Cl", "2b", 0, 0.5, 0], ["Cl", "4e", 0.25, 0.25, 0], ["Cl", "4i", 0.185, 0, 0.3377], ["Cl", "8j", 0.0705, 0.2383, 0.6653]], "relaxed_in": "r²SCAN+U (U = 1.7 eV on Mn)", "starting_structure": "a calculated one from the Alexandria database"}, "values": {"is_altermagnet": false, "largest_spin_moment_within_a_sphere_μB": 4.36}, "ground_state": {"method": "r²SCAN+U", "program": "dft", "energy_above_hull_meV_per_atom": 6, "magnetic_order": "antiferromagnetic", "kind_of_order_is_decided_in_this_method": false}, "notes_on_the_results": {"notes": ["It isn't an altermagnet, since a translation takes one spin's atoms to the other's, which makes the two spins' bands the same at every k-point. None of the orders that were searched is one.", "The remaining notes are on the crystal's structure and ground state.", "The crystal's relaxation began in space group P-3m1 with 15 atoms in the primitive cell, and didn't keep that symmetry.", "Against the structure on which the magnetic orders were first compared, the lowest one's relaxation strains the crystal by up to 3.3% and shifts atoms by up to 0.25 Å.", "The crystal has moments on Cu, which has no U, and in our tests on such compounds the gap in r²SCAN+U was typically a third of HSE06's."]}}